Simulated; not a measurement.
{"formula": "La0.5Bi0.5VO4", "space_group": "I4_1/amd", "property": "random alloy", "of": {"alloy": "La1-xBixVO4", "x": 0.5}, "method": {"name": "r²SCAN on a special quasirandom cell of 96 atoms, at 0 K and without the entropy of mixing; the gap is HSE06's without spin–orbit coupling, self-consistent on one k-point, plus what a dense mesh adds in the end members, and with degenerate band edges averaged", "program": "The DFT code, and icet 4.0 for the arrangement"}, "notes": ["In our tests two codes' mixing energies differed by up to 1.3 meV per atom, which here would be 0.03 eV in the interaction parameter.", "The distances are means over each shared site's 8 nearest atoms.", "Coordinates of k are in the reciprocal axes of the conventional cell."], "caution": "Some of these results are doubtful; see the notes after them.", "structure": {"origin_choice": 2, "cell": {"a": 7.388, "c": 6.494}, "sites": [[{"La": 0.5, "Bi": 0.5}, "4a", 0, 0.75, 0.125], ["V", "4b", 0, 0.25, 0.375], ["O", "16h", 0, 0.0712, 0.2073]], "relaxed_in": "r²SCAN", "starting_structure": "one between the relaxed LaVO4 and BiVO4, both begun in the structure of LaVO4, which is a calculated one from the Materials Project"}, "values": {"band_gap_eV": 4.4, "band_gap_with_spin_orbit_eV": 4.18, "gap_type": null, "bowing_at_this_x_eV": null, "end_members_gaps_in_this_structure_eV": {"LaVO4": 4.58, "BiVO4": 3.75}, "mixing_energy_meV_per_atom": 3.4, "interaction_parameter_eV_per_shared_site": 0.081, "formation_energy_eV_per_atom": -2.698, "density_g_per_cm3": 5.41, "volume_Å3_per_atom": 14.77, "volume_above_vegards_law_percent": 0.1, "mean_nearest_neighbour_distances_Å": {"La–O": 2.5, "Bi–O": 2.46}}, "ground_state": {"method": "r²SCAN", "program": "dft", "energy_above_hull_meV_per_atom": 3}, "notes_on_the_results": {"notes": ["The gap lies 0.2 eV above the line between the end members', and may be too wide by about as much, since so small a cell lacks the larger clusters that would narrow it.", "The valence top has only 44% of its weight near k = (0, 0, 0.67), unlike an end member's, so the gap counts as neither direct nor indirect. It may be narrower in a larger cell.", "The gap with spin–orbit coupling is HSE06's, less the 0.22 eV that the coupling takes from r²SCAN's gap in this cell.", "The bowing has no value, since a band edge is unlike the end members'. Taken as they stand, the gaps would give 1.05 eV.", "That figure is of the gap near k = (0, 0, 0.67), which is 5.59 eV in LaVO4 and 3.75 in BiVO4.", "The structure is the supercell's average, in LaVO4's symmetry, and the atoms lie up to 0.06 Å from its sites. A learned potential took the relaxation's first steps, and DFT finished it.", "The formation energy is relative to rhombohedral Bi, double hcp La, bcc V and O₂ molecules.", "The LaVO₄ on the hull lies 10 meV per atom below a measured form, which is in space group P2_1/c (COD 2300278).", "Another structure of this formula, one from the Materials Project in space group I-4m2, lies 3 meV per atom above the crystal, which counts as a tie, and has nearly the same volume."], "on_the_method": {"known_error": "In our tests on 35 oxides of early transition metals to which it gave over 4 eV, HSE06's gap was always wider than the measured one, mostly an edge of absorption, by 1.0 eV on average."}}, "run_times": {"this_property": ["r²SCAN single point, 3 runs (12 atoms): from 4 s (6×6×6 k-mesh) to 8 s (4×4×4 k-mesh) on 4 vCPUs (AMD EPYC), summing to 17 s.", "r²SCAN relaxation (12 atoms, 45 k-points, 6 steps): 5 s on 4 vCPUs (AMD EPYC).", "r²SCAN single point with band energies, 2 runs (12 atoms, 45 k-points): 5 s (bands at 22 k-points) and 7 s (bands at 60 k-points) on 4 vCPUs (AMD EPYC).", "The learned potential PET-OMat, first guess at the structure, which DFT may not use (12 atoms): 9 s on 4 vCPUs (AMD EPYC).", "r²SCAN single point, 4 runs (12 atoms): from 3 s (4×4×4 k-mesh) to 5 s (6×6×6 k-mesh) on 4 vCPUs (AMD EPYC), summing to 18 s.", "r²SCAN relaxation, 3 runs (12 atoms): from 5 s (32 k-points, 2 steps) to 6 s (45 k-points, 6 steps) on 4 vCPUs (AMD EPYC), summing to 17 s.", "r²SCAN relaxation (96 atoms, 2×2×2 k-mesh, 5 steps): 2.1 min on 16 vCPUs (Intel Xeon).", "r²SCAN single point with band energies, 5 runs (12 atoms): from 2 s (2×2×2 k-mesh, bands at 3 k-points) to 10 s (4×4×4 k-mesh, bands at 61 k-points) on 4 vCPUs (AMD EPYC), summing to 23 s.", "r²SCAN single point with band energies (96 atoms, 1 k-point, bands at 3 k-points): 24 s on 16 vCPUs (Intel Xeon).", "The learned potential PET-MAD, relaxations of the shaken end members, with the choice of their supercell (96 atoms): 65 s on 4 vCPUs (AMD EPYC).", "HSE06 single point with band energies, 4 runs (12 atoms, bands at 3 k-points): from 9 s (2×2×2 k-mesh) to 18 s (4×4×4 k-mesh) on 16 vCPUs, summing to 52 s.", "icet and the learned potential PET-MAD, search for a special quasirandom structure, and its relaxation to start DFT from (96 atoms): 51 s on 4 vCPUs (AMD EPYC).", "r²SCAN+SOC single point with band energies, 2 runs (12 atoms, 2×2×2 k-mesh, bands at 3 k-points): 5 s each on 4 vCPUs (AMD EPYC).", "r²SCAN+SOC single point with band energies (96 atoms, 1 k-point, bands at 1 k-point): 34 s on 16 vCPUs (AMD EPYC).", "HSE06 single point with unfolded bands (96 atoms, 1 k-point, bands at 3 k-points): 23 min on 16 vCPUs (Intel Xeon).", "Together these used 7.3 vCPU-hours.", "Its runs, timed or not, include those on its pure end members."]}}